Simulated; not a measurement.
{"material": "PtSe₂ on BiClTe", "family": "stacked monolayers of unlike semiconductors", "design": {"first": "BiClTe", "second": "PtSe2"}, "what": "The band offsets of one monolayer on another. The barrier for an electron is the second sheet's conduction edge less the first's, and for a hole the first's valence edge less the second's. Where a sheet's two faces are of different elements, the one named last faces the other sheet. A polar sheet's free structure may be given either way up. No sheet's stability was tested. Structures are Cartesian, in Å.", "method": "The programs are VASP 6.6.1 (our patched build r9) and our DFT code, both without spin polarisation. Each free sheet is relaxed in r²SCAN+rVV10 in VASP, within its structure type, after a rough relaxation in PBEsol. Its band edges against the vacuum are from HSE06 in VASP, plus a shift by spin–orbit coupling. Its r²SCAN edges, which are given for comparison, are also VASP's, without the coupling. For BiClTe, the spin–orbit shift is the difference between HSE06's bands with and without the coupling, in our DFT code. That sheet's bands are then interpolated onto a finer k-mesh, with the help of r²SCAN's bands with the coupling, also from our DFT code. The rise in the vacuum level across BiClTe is from HSE06 in VASP, plus what the coupling adds to it in our DFT code's HSE06. For PtSe₂, the spin–orbit shift is from r²SCAN in VASP. A slightly strained common cell gives the spacing, the binding and the dipole that joining makes, which is added to the offsets. The stack is relaxed in r²SCAN+rVV10 in VASP, with no dipole correction. Its binding and dipole are from single points in r²SCAN+rVV10 in our DFT code, with a dipole correction and without spin–orbit coupling. The common cell stands for a twisted or incommensurate stack, on which the spacing and binding depend. The sheets' mixing of states and screening of each other are left out, as are excitons, and an alloy is one ordered cell. The check against measurements used only VASP, with spin–orbit shifts from r²SCAN, so the steps in our DFT code are untested against measurement.", "check_against_measurements": {"summary": "No barrier for electrons was scored against a measurement in this family. Five between dichalcogenides of Mo, W or Pt were missed by 0.07 eV on average (Baranowski 2017, Li 2021, Catanzaro 2023, Zhao 2024, Zhang 2025). The one that was found for another sheet, from MoS₂ into BN, is converted from two measurements for holes that disagree (Xing 2020, Huberich 2026), and the calculation is 1.3 eV under their mean. The barrier for holes failed its check, mostly through doubtful measurements that it missed by up to 2.8 eV, as from WSe₂ into SnS₂ (Zribi 2019). It was 0.4 to 0.5 eV too small into BN from three dichalcogenides (Ulstrup 2019, Sushko 2020, Magorrian 2022), and 0.4 too large from MoSe₂ into PbI₂ (Xiao 2020). From WS₂ into GaS it is 0.97 eV, against 0.58 for stoichiometric GaS and 0.92 for a sulphur-poor film (Lu 2021). The least change below is a guess from those misses. No binding energy was checked.", "properties": {"barrier for electrons": {"bar": "unchecked", "least_change_taken_as_resolved": "0.6 eV"}}, "failed": {"barrier for holes": "an error in a change of 1.12 eV, against a bar of 0.35 and 1.07 for predicting no change, mostly through three doubtful measurements among nine"}}, "caution": "Some of these results are doubtful; see the notes after them.", "first": {"name": "BiClTe", "formula": "BiTeCl", "structure_type": "octahedra, like CdI₂", "edges_against_the_facing_vacuum_eV": {"r2SCAN": {"valence": -6.131, "conduction": -3.958}, "HSE06": {"valence": -6.347, "conduction": -3.876}, "HSE06_with_spin_orbit_shift": {"valence": -5.883, "conduction": -4.546}}, "edges_in_this_cell's_zone": ["Γ", "Γ"], "gap_eV": 1.337, "least_direct_gap_eV": 1.337, "vacuum_rise_from_far_to_facing_side_eV": -1.3, "before_relaxing": {"symbols": ["Cl", "Bi", "Te"], "cell": [[3.7752, 0.0, 0.0], [-1.8876, 3.269419, 0.0], [0.0, 0.0, 17.550974]], "positions": [[0.0, 2.179613, 7.0], [0.0, 0.0, 8.489593], [1.8876, 1.089806, 10.550974]]}, "relaxed": {"symbols": ["Cl", "Bi", "Te"], "cell": [[4.247868, 0.0, 0.0], [-2.123934, 3.678762, 0.0], [0.0, 0.0, 17.38931]], "positions": [[-0.0, 2.452508, 7.0], [-0.0, 0.0, 8.623537], [2.123934, 1.226254, 10.38931]]}}, "second": {"name": "PtSe2", "formula": "PtSe2", "structure_type": "octahedra, like CdI₂", "edges_against_the_facing_vacuum_eV": {"r2SCAN": {"valence": -5.928, "conduction": -4.34}, "HSE06": {"valence": -6.099, "conduction": -4.167}, "HSE06_with_spin_orbit_shift": {"valence": -5.895, "conduction": -4.154}}, "edges_in_this_cell's_zone": ["Γ", "0.49 Å⁻¹ from Γ"], "gap_eV": 1.741, "least_direct_gap_eV": 2.075, "vacuum_rise_from_far_to_facing_side_eV": 0.0, "before_relaxing": {"symbols": ["Se", "Pt", "Se"], "cell": [[3.6608, 0.0, 0.0], [-1.8304, 3.170346, 0.0], [0.0, 0.0, 16.888908]], "positions": [[-0.0, 2.113564, 7.0], [0.0, 0.0, 8.444454], [1.8304, 1.056782, 9.888908]]}, "relaxed": {"symbols": ["Se", "Pt", "Se"], "cell": [[3.688999, 0.0, 0.0], [-1.844499, 3.194767, 0.0], [0.0, 0.0, 16.65252]], "positions": [[-0.0, 2.129845, 7.0], [-0.0, 0.0, 8.32626], [1.844499, 1.064922, 9.65252]]}}, "alignment": "type II, with electrons in BiClTe and holes in PtSe₂, 1.26 eV apart", "barriers_from_first_into_second_eV": {"electron": 0.478, "hole": -0.074}, "stack": {"principal_strains": [[0.0014, 0.0014], [-0.0014, -0.0014]], "spacing_A": 3.557, "rigid_binding_meV_per_A2": 12.96, "rise_of_second_sheet_by_the_dipole_eV": 0.086, "before_relaxing": {"symbols": ["Cl", "Bi", "Te", "Cl", "Bi", "Te", "Cl", "Bi", "Te", "Se", "Pt", "Se", "Se", "Pt", "Se", "Se", "Pt", "Se", "Se", "Pt", "Se"], "cell": [[7.367768, 0.0, 0.0], [-3.683884, 6.380674, 0.0], [0.0, 0.0, 23.47083]], "positions": [[2.455922, 4.253783, 7.0], [-0.0, 4.253783, 8.623537], [1.227961, 2.126891, 10.38931], [2.455923, 0.0, 7.0], [0.0, 0.0, 8.623537], [-2.455923, 4.253783, 10.38931], [-1.227961, 2.126891, 7.0], [3.683884, 2.126891, 8.623537], [4.911845, 0.0, 10.38931], [0.31, 2.296892, 16.47083], [-1.531942, 3.360337, 15.14457], [5.835826, 1.233446, 13.81831], [3.993884, 2.296892, 16.47083], [2.151942, 3.360337, 15.14457], [2.151942, 1.233446, 13.81831], [-1.531942, 5.487229, 16.47083], [0.31, 0.17, 15.14457], [3.993884, 4.423784, 13.81831], [2.151942, 5.487229, 16.47083], [3.993884, 0.17, 15.14457], [0.31, 4.423784, 13.81831]]}, "relaxed": {"symbols": ["Cl", "Bi", "Te", "Cl", "Bi", "Te", "Cl", "Bi", "Te", "Se", "Pt", "Se", "Se", "Pt", "Se", "Se", "Pt", "Se", "Se", "Pt", "Se"], "cell": [[7.367768, 0.0, 0.0], [-3.683884, 6.380674, 0.0], [0.0, 0.0, 23.602681]], "positions": [[2.460389, 4.253321, 7.000024], [0.000263, 4.253624, 8.617689], [1.222712, 2.133272, 10.388174], [2.455839, 0.0036, 7.000253], [-0.000186, 0.00109, 8.618164], [4.922274, 4.252392, 10.381716], [-1.230471, 2.124403, 7.0], [3.684937, 2.126491, 8.618836], [4.908783, -0.004393, 10.390748], [0.306591, 2.296983, 16.602681], [-1.532774, 3.361297, 15.271715], [5.837799, 1.239276, 13.94197], [3.992996, 2.296332, 16.601215], [2.149354, 3.358883, 15.272853], [2.160012, 1.227197, 13.945661], [-1.53172, 5.489136, 16.601777], [0.309603, 0.170904, 15.272645], [3.984346, 4.424136, 13.952317], [2.154073, 5.485278, 16.601974], [3.99594, 0.16885, 15.272027], [0.308079, 4.423326, 13.936875]]}}, "notes_on_the_results": {"warnings": ["One barrier is too near zero for this method to settle the type of alignment."]}, "run_times": ["HSE06 bands of a free sheet in our DFT code, on 12×12 k-points (3 atoms): 20 s on 16 vCPUs (Intel Xeon).", "HSE06 bands of a free sheet with spin–orbit coupling in our DFT code, on 12×12 k-points (3 atoms): 348 s on 16 vCPUs (Intel Xeon).", "r²SCAN bands of a free sheet with spin–orbit coupling in our DFT code, on 24×24 k-points (3 atoms): 67 s on 16 vCPUs (AMD EPYC).", "single point in r²SCAN+rVV10, in our DFT code, 3 runs (9 to 21 atoms): 18 to 41 s each on 8 vCPUs (AMD EPYC, Intel Xeon)."]}